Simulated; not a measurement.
{"formula": "TiNiSn", "space_group": "F-43m", "property": "the elastic constants, and the bulk, shear and Young's moduli, in HSE06+D3", "method": {"name": "small strains in HSE06, starting from the crystal as relaxed in HSE06+D3", "program": "dft", "run_in": "HSE06+D3", "as_run": ["The DFT code strained the relaxed crystal in HSE06+D3. Its stresses are corrected for a coarse k-mesh by runs of r²SCAN+rVV10."], "in_general": "The crystal is relaxed in HSE06, with D3 dispersion if its ground state is in HSE06+D3 or has layers, chains or molecules, and strained slightly along each independent direction, in its magnetic order. Each cell's atoms are relaxed on a coarse k-mesh, and r²SCAN's change of stress on a fine one corrects for that, except in magnetic, correlated or nearly gapless insulators. The moduli are Hill's means at 0 K. The DFT code relaxes the crystal and each strained cell's atoms, and gives the stresses. Our own scripts combine them and fit the constants."}, "notes": ["The DFT code strained the relaxed crystal in HSE06+D3. Its stresses are corrected for a coarse k-mesh by runs of r²SCAN+rVV10."], "structure": {"cell": {"a": 5.797}, "sites": [["Ti", "4a", 0, 0, 0], ["Ni", "4c", 0.25, 0.25, 0.25], ["Sn", "4b", 0.5, 0.5, 0.5]], "relaxed_in": "HSE06+D3", "starting_structure": "a calculated one from the Materials Project"}, "values": {"bulk_modulus_in_HSE06+D3_in_GPa": 157, "shear_modulus_in_HSE06+D3_in_GPa": 86, "Young's_modulus_in_HSE06+D3_in_GPa": 218}, "notes_on_the_results": {"notes": ["Elastic constants in GPa (atoms relaxed under strains of about 1%): C₁₁ = 278, C₁₂ = 96.7, C₄₄ = 82.5.", "A polycrystal, by Hill's mean: bulk modulus 157 GPa, shear modulus 85.8 GPa, Young's modulus 218 GPa, Poisson's ratio 0.27.", "Held at the hybrid's lattice and not its own, and with its atoms relaxed, r²SCAN+rVV10 gives a bulk modulus of 172 GPa and a shear modulus of 87.0 GPa."]}, "run_times": {"this_calculation": ["r²SCAN+rVV10 relaxation in a fixed cell for the elastic constants, 3 runs (3 atoms, 1,024 k-points): from 5 s (1 step) to 73 s (4 steps) on 4 vCPUs (AMD EPYC), summing to 2.0 min.", "HSE06+D3 relaxation in a fixed cell for the elastic constants, 2 runs (3 atoms, 6×6×6 k-mesh, 2 steps): 36 to 52 s each on 16 vCPUs.", "r²SCAN+rVV10 single point for the elastic constants, 4 runs (3 atoms): from 4 s (6×6×6 k-mesh) to 9 s (1,024 k-points) on 4 vCPUs (AMD EPYC), summing to 25 s.", "Together these used 33 vCPU-minutes."]}}